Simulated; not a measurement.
{"property": "core-level binding energies and their shifts (XPS)", "molecule": "HfBr4", "molecule_name": "hafnium tetrabromide", "structure_from": "One conformer of a single free molecule, which r²SCAN+rVV10 in our DFT code relaxed from the learned potential OrbMol's. Some such vapours are largely dimers, and some of these compounds may never have been made.", "series": ["Core levels of compounds of Hf, as free molecules, changing the ligands", "Core levels of the compounds MBr4, as free molecules, changing the central atom M"], "definition": "A binding energy is the energy that takes one electron out of that atom's core shell, with the other electrons relaxed and the nuclei held, as in the main line of an X-ray photoelectron spectrum (XPS). It counts from the vacuum level. A shift is this line less the other, so that a positive one is a higher binding energy. Its initial-state part is the change in the depth of the shell's Kohn–Sham level without a hole, and its final-state part is the rest, which is negative where the hole is better screened. Satellites, multiplets and vibrations are left out.", "method": "Plane-wave PAW DFT in VASP 6.6.1, in r²SCAN, HSE06, RPBE and PBEsol, all on that one structure, with a cutoff of 450 eV, real-space projectors, Gaussian smearing of 0.05 eV and a cube 14 Å wide, with the Coulomb kernel cut off. The PAW files are Hf_sv_GW and Br_GW. Each energy is the difference of two self-consistent total energies, with and without the hole (ΔSCF). The hole is spherical and has no spin, and the rest of the core is frozen. The runs have no spin. The electron leaves the molecule. With a hole the bands' fillings are held, with few or no empty bands, so VASP's warnings of too few bands and of their order are expected. The energy is minimised until a step gains under 3 meV, or for at most 40 steps (twice, if those still gain over 30), in PBEsol from the ground state's orbitals, and then in each other functional from the last one's. That aims at the state which grows out of the ground state, though where the hole pulls an empty level down, electrons can drift into it. Charges are Bader's, from critic2, and count the hole's own. They're only a rough guide to a shift, since a hole makes its atom's basin swell, and the border between two atoms of one element moves easily.", "scale": "The calculation gives only differences, so each functional is made to match one measured line of each element, which no shift depends on: Hf 4f7/2 at 14.2 eV from the Fermi level in hafnium (as given by the X-Ray Data Booklet), with HSE06 made to match r²SCAN on HfCl4 gas instead; Br 3d5/2 at 77.36 eV in HBr gas (as given by Beach, 1985). ", "known_errors": "Our lab check was on free molecules. r²SCAN missed 90 measured shifts between two gases or two atoms of one by 0.14 eV on average, or 7% of their mean size (HSE06 by 0.16 eV, RPBE by 0.21 eV and PBEsol by 0.17 eV), and by 0.8 at most, and had the right sign in 86 of the 86 of 0.2 eV or more. That met our own marks. It didn't cover all of this molecule's elements. A transition metal's own line in a compound is less sure: r²SCAN missed 6 measured shifts of Ti, Cr, Fe and Co between gases by 0.45 eV on average, or 18% (HSE06 by 0.30 eV). The scale of Hf is set in a metallic crystal, and carries over to other materials less well. On such scales r²SCAN's binding energies of gases were off from measurements by -0.1 to +0.1 eV for Sn, -1.2 to -0.3 eV for Ti, -1.1 to -0.3 eV for Cr, +0.3 to +0.4 eV for Fe and +0.2 to +0.9 eV for Co (at most 0.3%), and no other element was tested. A distance between such a line and another element's has that error too, and shifts between like compounds should be surer. On the molecules by which we chose the PAW files, r²SCAN's shifts differed on average from those of all-electron PySCF, whose whole core relaxes, by 0.04 eV for Hf (2%; 3 molecules; 0.25 eV in the final-state part alone) and 0.08 eV for Br (3%; 4 molecules; 0.01 eV in the final-state part alone). A line also depends on its structure: bonds 0.02 Å shorter moved one molecule's Hf 4f by 0.22 eV.", "second_code": "PySCF repeated the shifts on the same structures, also with a spherical hole that has no spin, but always in the line's own shell, and with the whole core relaxed. Its r²SCAN has all electrons, scalar relativity (X2C), and Dyall's triple-zeta basis, with its core functions on the hole's atom. That missed 84 of our check's measured shifts by 0.14 eV on average, or 7%, where VASP's r²SCAN missed them by 0.13.", "lines": [{"line": "Hf 4f7/2", "atom": "Hf1", "which_is": "Hf bonded to 4 Br", "atoms_like_it_with_itself": 1, "bond_lengths_ang": {"Br": [2.45, 2.45, 2.45, 2.45]}, "binding_energy_eV": {"r²SCAN": 23.88, "HSE06": 23.88, "RPBE": 23.48, "PBEsol": 23.5}, "shifts": [{"from": "free HfCl4's Hf bonded to 4 Cl", "eV": {"r²SCAN": -0.39, "HSE06": -0.39, "RPBE": -0.44, "PBEsol": -0.39}, "initial-state_part_in_r²SCAN_eV": 0.02, "final-state_part_in_r²SCAN_eV": -0.41}], "that_shift_in_PySCF": {"eV": {"r²SCAN": null}, "why_null": {"r²SCAN": "It didn't converge with the hole on its atom."}}, "in_r²SCAN": {"bader_charge_without_and_with_the_hole_e": [2.15, 2.04]}}, {"line": "Br 3d5/2", "atom": "Br2", "which_is": "Br bonded to Hf", "atoms_like_it_with_itself": 4, "bond_lengths_ang": {"Hf": [2.45]}, "binding_energy_eV": {"r²SCAN": 76.18, "HSE06": 76.2, "RPBE": 76.09, "PBEsol": 76.18}, "shifts": [{"from": "free HBr's Br bonded to H", "eV": {"r²SCAN": -1.18, "HSE06": -1.16, "RPBE": -1.27, "PBEsol": -1.18}, "initial-state_part_in_r²SCAN_eV": 0.09, "final-state_part_in_r²SCAN_eV": -1.27}], "that_shift_in_PySCF": {"eV": {"r²SCAN": -1.13}}, "in_r²SCAN": {"bader_charge_without_and_with_the_hole_e": [-0.54, 0.15]}}], "agreement_of_the_functionals": {"shifts_whose_sign_they_agree_on": 2, "shifts_whose_sign_they_disagree_on": 0, "their_mean_span": "0.08 eV, or 10% of the shifts' mean size"}, "structure": {"about": "In Å. The atoms with lines are numbered.", "atoms": ["Hf1 0.00 0.00 0.00", "Br2 -0.75 2.28 0.45", "Br -1.62 -1.12 -1.45", "Br 2.18 0.06 -1.11", "Br 0.19 -1.23 2.11"]}, "run_times": ["a molecule's ground state and core hole in PySCF, in r²SCAN, 2 runs (5 atoms): 129 to 1,031 s each on 16 vCPUs (Intel Xeon)."]}